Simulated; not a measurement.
{"formula": "ScPuBr4", "space_group": "P-1", "property": "orbital make-up of the electronic states", "method": {"name": "r²SCAN+rVV10, with Löwdin's projections of the states", "program": "our DFT code", "known_error": "In our tests on 61 crystals, our DFT code and VASP agreed within 0.05 eV on a centre and 1 point on a share nine times in ten, but another choice of orbitals often changes a share by 10 to 60% of itself, and typically moves a centre by 0.1 eV, or by 0.3 for an early metal's d and 0.7 for a metal's p."}, "notes": ["Our DFT code projects the states on free atoms' orbitals, made orthogonal by Löwdin's method, and our own script averages over energy, so counts and shares are approximate.", "A shell's centre is the mean energy of the middle 80% of its filled states, over all its element's atoms, and its marks are the means around their 10% and 90% points. Its count includes its share of the bonds, so a formally empty shell has one too.", "In reality the 5f states of Pu are much changed by spin–orbit coupling and by correlation, which are left out, so their figures are only a rough guide.", "The shares of the highest filled and the lowest empty state are means over any states that are degenerate with them. Those within 0.3 eV can differ, since a flatter band nearby can outweigh that state.", "The rest of the states lies in shells that aren't named, such as most elements' outer s, or in no orbital, as between the atoms. Most metals' empty p shells aren't projected on, so their neighbours' counts and shares take in part of that weight.", "The d shells of Sc and Pu are wide enough to take in part of the neighbours' states, so their weight in the filled states can be too high.", "These states are calculated without spin–orbit coupling, which would split Br 4p.", "The remaining notes are on the crystal's structure and ground state.", "A partly filled 5f shell has several states in r²SCAN, and a calculation can end in one that is up to 0.1 eV per atom above the lowest, with another gap and another ranking of the magnetic orders. An order of the 5f electrons can distort a crystal far more here than it really does: in our tests it strained a cubic one by 3.5%.", "r²SCAN puts the filled 5f levels of plutonium too high and the empty ones too low, so the real gap may be much wider than r²SCAN's, as it was by 1.5 to 2 eV in our tests of three dioxides.", "The ground state's two gaps alone don't show whether spin–orbit coupling has inverted the bands.", "r²SCAN+rVV10 can choose the wrong magnetic order, or give one to a crystal that really has none."], "caution": "The crystal's structure or ground state is in some doubt; see the notes after the results.", "values": {"filled_shells": {"Sc 3d": {"electrons_per_atom": 1.7, "centre_eV": -2.71, "lower_mark_eV": -6.0, "upper_mark_eV": -0.2}, "Pu 6d": {"electrons_per_atom": 1.6, "centre_eV": -4.51, "lower_mark_eV": -7.1, "upper_mark_eV": -0.5}, "Pu 5f": {"electrons_per_atom": 5.7, "centre_eV": -0.79, "lower_mark_eV": -1.8, "upper_mark_eV": -0.3}, "Br 4p": {"electrons_per_atom": 5.3, "centre_eV": -5.15, "lower_mark_eV": -6.3, "upper_mark_eV": -4.3}}, "shares_within_0.3_eV_of_the_valence_band_top_percent": {"Pu 5f": 54, "Sc 3d": 30, "Pu 6d": 9, "Br 4p": 4, "the rest": 2}, "shares_within_0.3_eV_of_the_conduction_band_bottom_percent": {"Pu 5f": 52, "Sc 3d": 28, "Pu 6d": 12, "Br 4p": 5, "the rest": 3}, "shares_of_the_highest_filled_state_percent": {"Pu 5f": 44, "Sc 3d": 36, "Pu 6d": 12, "Br 4p": 5, "the rest": 2}, "shares_of_the_lowest_empty_state_percent": {"Sc 3d": 55, "Pu 6d": 33, "Br 4p": 6, "the rest": 6}}, "structure": {"cell": {"a": 6.791, "b": 7.611, "c": 8.017, "alpha": 75.09, "beta": 88.18, "gamma": 64.02}, "sites": [["Sc", "2i", 0.4471, 0.9961, 0.2603], ["Pu", "1a", 0, 0, 0], ["Pu", "1b", 0, 0, 0.5], ["Br", "2i", 0.0201, 0.2851, 0.1779], ["Br", "2i", 0.0882, 0.2477, 0.688], ["Br", "2i", 0.4803, 0.7564, 0.0471], ["Br", "2i", 0.484, 0.7434, 0.5808]], "relaxed_in": "r²SCAN+rVV10", "starting_structure": "a calculated one from the Alexandria database"}, "ground_state": {"method": "r²SCAN+rVV10", "program": "our DFT code", "energy_above_hull_meV_per_atom": 52, "magnetic_order": "antiferromagnetic", "kind_of_order_is_decided_in_this_method": false}, "notes_on_the_results": {"notes": ["Energies are from the valence-band top, and states are counted down to −12 eV, or −17 for Sc 3d, Pu 6d and Br 4p. A shell may have gaps between its marks, so its centre is a mean and needn't be a level. Weight in a distant band can pull a mark far out, and the centre too.", "The remaining notes are on the crystal's structure and ground state.", "The crystal's relaxation began in space group C2/m with 6 atoms in the primitive cell, and didn't keep that symmetry.", "The ground state's moments on plutonium are the spins alone, without the orbital moments that spin–orbit coupling brings. The real moments on plutonium, and their order, may be quite different, or they may vanish.", "Against the structure on which the magnetic orders were first compared, the lowest one's relaxation strains the crystal by up to 3.9% and shifts atoms by up to 0.38 Å."]}, "run_times": {"this_property": ["Our DFT code, r²SCAN+rVV10 single point with density of states (24 atoms, 48 k-points, 320-point k-mesh for the density of states, spin-polarised): 36 min on 16 vCPUs (Intel Xeon)."]}}